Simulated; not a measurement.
{"series": "A molecule breaks one of a surface atom's bonds (the etchant: COF₂; the proton's relay: none; the surface: amorphous SiO₂ with 4.1 F per nm²; the site: 1; the atom's end groups at first: F; the kind of bond: one to the solid; the earlier steps' gas: HF)", "what_changes": "the number of earlier steps on that atom", "about": "These values are gathered from the members' own records, and the series may have further members that aren't given here. A pair of members is compared in the methods that have both. The methods disagree on it if two put it in opposite orders, each by more than any stated margin, and it's otherwise too close to tell if one is within that margin. Signs are counted likewise. A percentage is null where the mean size is within the margin. Agreement between methods doesn't show that they're right.", "quantities": [{"quantity": "the barrier from the lowest earlier minimum on the surface to the saddle, in eV", "methods_and_checks": ["Plane-wave PAW DFT on slabs in VASP 6.6.1, with no zero-point terms. A learned potential proposed the structures, r²SCAN+rVV10 converged them, and any other method is a single point on those. Where 17 saddles from the same search were set against experiments, mostly for small molecules on silicon and metals, r²SCAN+rVV10's energy from the gas was off by 0.38 eV on average (70% of their mean size), and too low in 16. Against seven measured activation energies of eliminations from silanes, halodisilanes and germanes in the gas, r²SCAN+rVV10 with zero-point terms was off by 0.18 eV on average (8%), and missed our mark on the changes between like reactions (0.28 eV off, or about 100% of their mean size). On those molecules ωB97M-V (7%) and CCSD(T) (5%) met our marks. The highest step of one atom's removal didn't predict the measured activation energies of eight whole etches of Si and SiO₂, and missed our mark. Three of those, all by halogens or their atoms, had a stage for which no path to a stable product was found, and the other five were off by 0.8 eV on average (about 80%). These checks, and any counts of repeated searches, are from calculations in our DFT code, another code. The quickest 26 of 28 steps that were searched afresh in both codes had the same sort of outcome, though in one a search found only a part of the path. Their r²SCAN+rVV10 barriers and other energies differed by a mean 0.018 eV (under 2%), and by at most 0.05 eV but for two reaction energies (0.13 and 0.28 eV), whose searches probably found different products. The other 2 weren't compared. RPBE has no dispersion term, so can put a state that dispersion binds, as it does a large adsorbed molecule, far too high. The methods' agreement is therefore also counted without it. A value “on a cluster” is a hybrid's on the slab, corrected to the named method on a cluster that is cut from it, and so isn't independent of that hybrid's."], "members": [{"member": "0, (*O)₃SiF, bond to *O (a back bond)", "note": "Its own record lists a doubt.", "r²SCAN+rVV10": 1.78, "CCSD(T) on a cluster": 2.06, "HSE06-D3(BJ)": 1.98, "rev-vdW-DF2": 1.66, "RPBE": 1.88, "ωB97M-V on a cluster": 1.94}, {"member": "1, (*O)₂SiF₂, bond to *O (a back bond)", "note": "Its own record lists a doubt.", "r²SCAN+rVV10": 1.83, "CCSD(T) on a cluster": 2.2, "HSE06-D3(BJ)": 2.12, "rev-vdW-DF2": 1.77, "RPBE": 2.14, "ωB97M-V on a cluster": 2.08}, {"member": "2, (*O)SiF₃, bond to *O (a back bond)", "note": "Its own record lists a doubt.", "r²SCAN+rVV10": 2.15, "CCSD(T) on a cluster": 2.68, "HSE06-D3(BJ)": 2.6, "rev-vdW-DF2": 2.23, "RPBE": 3.32, "ωB97M-V on a cluster": 2.54}], "agreement": {"margin": 0.03, "all methods but CCSD(T) on a cluster and RPBE and ωB97M-V on a cluster": {"on_each_member's_sign": {"agree": 3, "disagree": 0}, "on_each_pair's_order": {"agree": 3, "disagree": 0}}, "all methods": {"on_each_member's_sign": {"agree": 3, "disagree": 0}, "on_each_pair's_order": {"agree": 3, "disagree": 0}}, "HSE06-D3(BJ) against r²SCAN+rVV10": {"on_each_member's_sign": {"agree": 3, "disagree": 0}, "on_each_pair's_order": {"agree": 3, "disagree": 0}, "mean_difference": 0.313, "mean_absolute_difference_as_percent_of_the_mean_size": 16.3, "mean_absolute_difference_in_changes_between_members_as_percent_of_their_mean_size": 67.6}, "rev-vdW-DF2 against r²SCAN+rVV10": {"on_each_member's_sign": {"agree": 3, "disagree": 0}, "on_each_pair's_order": {"agree": 3, "disagree": 0}, "mean_difference": -0.0333, "mean_absolute_difference_as_percent_of_the_mean_size": 4.5, "mean_absolute_difference_in_changes_between_members_as_percent_of_their_mean_size": 54.1}, "CCSD(T) on a cluster against r²SCAN+rVV10": {"on_each_member's_sign": {"agree": 3, "disagree": 0}, "on_each_pair's_order": {"agree": 3, "disagree": 0}, "mean_difference": 0.393, "mean_absolute_difference_as_percent_of_the_mean_size": 20.5, "mean_absolute_difference_in_changes_between_members_as_percent_of_their_mean_size": 67.6}, "RPBE against r²SCAN+rVV10": {"on_each_member's_sign": {"agree": 3, "disagree": 0}, "on_each_pair's_order": {"agree": 3, "disagree": 0}, "mean_difference": 0.527, "mean_absolute_difference_as_percent_of_the_mean_size": 27.4, "mean_absolute_difference_in_changes_between_members_as_percent_of_their_mean_size": 289.2}, "ωB97M-V on a cluster against r²SCAN+rVV10": {"on_each_member's_sign": {"agree": 3, "disagree": 0}, "on_each_pair's_order": {"agree": 3, "disagree": 0}, "mean_difference": 0.267, "mean_absolute_difference_as_percent_of_the_mean_size": 13.9, "mean_absolute_difference_in_changes_between_members_as_percent_of_their_mean_size": 62.2}}}, {"quantity": "the largest rise on the whole way from the reactants to the products, any desorption included, in eV", "methods_and_checks": ["Plane-wave PAW DFT on slabs in VASP 6.6.1, with no zero-point terms. A learned potential proposed the structures, r²SCAN+rVV10 converged them, and any other method is a single point on those. Where 17 saddles from the same search were set against experiments, mostly for small molecules on silicon and metals, r²SCAN+rVV10's energy from the gas was off by 0.38 eV on average (70% of their mean size), and too low in 16. Against seven measured activation energies of eliminations from silanes, halodisilanes and germanes in the gas, r²SCAN+rVV10 with zero-point terms was off by 0.18 eV on average (8%), and missed our mark on the changes between like reactions (0.28 eV off, or about 100% of their mean size). On those molecules ωB97M-V (7%) and CCSD(T) (5%) met our marks. The highest step of one atom's removal didn't predict the measured activation energies of eight whole etches of Si and SiO₂, and missed our mark. Three of those, all by halogens or their atoms, had a stage for which no path to a stable product was found, and the other five were off by 0.8 eV on average (about 80%). These checks, and any counts of repeated searches, are from calculations in our DFT code, another code. The quickest 26 of 28 steps that were searched afresh in both codes had the same sort of outcome, though in one a search found only a part of the path. Their r²SCAN+rVV10 barriers and other energies differed by a mean 0.018 eV (under 2%), and by at most 0.05 eV but for two reaction energies (0.13 and 0.28 eV), whose searches probably found different products. The other 2 weren't compared. RPBE has no dispersion term, so can put a state that dispersion binds, as it does a large adsorbed molecule, far too high. The methods' agreement is therefore also counted without it. A value “on a cluster” is a hybrid's on the slab, corrected to the named method on a cluster that is cut from it, and so isn't independent of that hybrid's."], "members": [{"member": "0, (*O)₃SiF, bond to *O (a back bond)", "note": "Its own record lists a doubt.", "r²SCAN+rVV10": 1.78, "CCSD(T) on a cluster": 2.06, "HSE06-D3(BJ)": 1.98, "rev-vdW-DF2": 1.66, "RPBE": 2.3, "ωB97M-V on a cluster": 1.94}, {"member": "1, (*O)₂SiF₂, bond to *O (a back bond)", "note": "Its own record lists a doubt.", "r²SCAN+rVV10": 1.83, "CCSD(T) on a cluster": 2.2, "HSE06-D3(BJ)": 2.12, "rev-vdW-DF2": 1.77, "RPBE": 2.39, "ωB97M-V on a cluster": 2.08}, {"member": "2, (*O)SiF₃, bond to *O (a back bond)", "note": "Its own record lists a doubt.", "r²SCAN+rVV10": 2.15, "CCSD(T) on a cluster": 2.68, "HSE06-D3(BJ)": 2.6, "rev-vdW-DF2": 2.23, "RPBE": 3.32, "ωB97M-V on a cluster": 2.54}], "agreement": {"margin": 0.03, "all methods but CCSD(T) on a cluster and RPBE and ωB97M-V on a cluster": {"on_each_member's_sign": {"agree": 3, "disagree": 0}, "on_each_pair's_order": {"agree": 3, "disagree": 0}}, "all methods": {"on_each_member's_sign": {"agree": 3, "disagree": 0}, "on_each_pair's_order": {"agree": 3, "disagree": 0}}, "HSE06-D3(BJ) against r²SCAN+rVV10": {"on_each_member's_sign": {"agree": 3, "disagree": 0}, "on_each_pair's_order": {"agree": 3, "disagree": 0}, "mean_difference": 0.313, "mean_absolute_difference_as_percent_of_the_mean_size": 16.3, "mean_absolute_difference_in_changes_between_members_as_percent_of_their_mean_size": 67.6}, "rev-vdW-DF2 against r²SCAN+rVV10": {"on_each_member's_sign": {"agree": 3, "disagree": 0}, "on_each_pair's_order": {"agree": 3, "disagree": 0}, "mean_difference": -0.0333, "mean_absolute_difference_as_percent_of_the_mean_size": 4.5, "mean_absolute_difference_in_changes_between_members_as_percent_of_their_mean_size": 54.1}, "CCSD(T) on a cluster against r²SCAN+rVV10": {"on_each_member's_sign": {"agree": 3, "disagree": 0}, "on_each_pair's_order": {"agree": 3, "disagree": 0}, "mean_difference": 0.393, "mean_absolute_difference_as_percent_of_the_mean_size": 20.5, "mean_absolute_difference_in_changes_between_members_as_percent_of_their_mean_size": 67.6}, "RPBE against r²SCAN+rVV10": {"on_each_member's_sign": {"agree": 3, "disagree": 0}, "on_each_pair's_order": {"agree": 3, "disagree": 0}, "mean_difference": 0.75, "mean_absolute_difference_as_percent_of_the_mean_size": 39.1, "mean_absolute_difference_in_changes_between_members_as_percent_of_their_mean_size": 175.7}, "ωB97M-V on a cluster against r²SCAN+rVV10": {"on_each_member's_sign": {"agree": 3, "disagree": 0}, "on_each_pair's_order": {"agree": 3, "disagree": 0}, "mean_difference": 0.267, "mean_absolute_difference_as_percent_of_the_mean_size": 13.9, "mean_absolute_difference_in_changes_between_members_as_percent_of_their_mean_size": 62.2}}}, {"quantity": "the saddle's energy from the gas, in eV", "methods_and_checks": ["Plane-wave PAW DFT on slabs in VASP 6.6.1, with no zero-point terms. A learned potential proposed the structures, r²SCAN+rVV10 converged them, and any other method is a single point on those. Where 17 saddles from the same search were set against experiments, mostly for small molecules on silicon and metals, r²SCAN+rVV10's energy from the gas was off by 0.38 eV on average (70% of their mean size), and too low in 16. Against seven measured activation energies of eliminations from silanes, halodisilanes and germanes in the gas, r²SCAN+rVV10 with zero-point terms was off by 0.18 eV on average (8%), and missed our mark on the changes between like reactions (0.28 eV off, or about 100% of their mean size). On those molecules ωB97M-V (7%) and CCSD(T) (5%) met our marks. The highest step of one atom's removal didn't predict the measured activation energies of eight whole etches of Si and SiO₂, and missed our mark. Three of those, all by halogens or their atoms, had a stage for which no path to a stable product was found, and the other five were off by 0.8 eV on average (about 80%). These checks, and any counts of repeated searches, are from calculations in our DFT code, another code. The quickest 26 of 28 steps that were searched afresh in both codes had the same sort of outcome, though in one a search found only a part of the path. Their r²SCAN+rVV10 barriers and other energies differed by a mean 0.018 eV (under 2%), and by at most 0.05 eV but for two reaction energies (0.13 and 0.28 eV), whose searches probably found different products. The other 2 weren't compared. RPBE has no dispersion term, so can put a state that dispersion binds, as it does a large adsorbed molecule, far too high. The methods' agreement is therefore also counted without it. A value “on a cluster” is a hybrid's on the slab, corrected to the named method on a cluster that is cut from it, and so isn't independent of that hybrid's."], "members": [{"member": "0, (*O)₃SiF, bond to *O (a back bond)", "note": "Its own record lists a doubt.", "r²SCAN+rVV10": 1.37, "CCSD(T) on a cluster": 1.75, "HSE06-D3(BJ)": 1.69, "rev-vdW-DF2": 1.36, "RPBE": 2.3, "ωB97M-V on a cluster": 1.62}, {"member": "1, (*O)₂SiF₂, bond to *O (a back bond)", "note": "Its own record lists a doubt.", "r²SCAN+rVV10": 1.36, "CCSD(T) on a cluster": 1.84, "HSE06-D3(BJ)": 1.78, "rev-vdW-DF2": 1.4, "RPBE": 2.39, "ωB97M-V on a cluster": 1.71}, {"member": "2, (*O)SiF₃, bond to *O (a back bond)", "note": "Its own record lists a doubt.", "r²SCAN+rVV10": 1.79, "CCSD(T) on a cluster": 2.36, "HSE06-D3(BJ)": 2.29, "rev-vdW-DF2": 1.93, "RPBE": 3.26, "ωB97M-V on a cluster": 2.22}], "agreement": {"margin": 0.03, "all methods but CCSD(T) on a cluster and RPBE and ωB97M-V on a cluster": {"on_each_member's_sign": {"agree": 3, "disagree": 0}, "on_each_pair's_order": {"agree": 2, "disagree": 0, "too_close_to_tell": 1}}, "all methods": {"on_each_member's_sign": {"agree": 3, "disagree": 0}, "on_each_pair's_order": {"agree": 2, "disagree": 0, "too_close_to_tell": 1}}, "HSE06-D3(BJ) against r²SCAN+rVV10": {"on_each_member's_sign": {"agree": 3, "disagree": 0}, "on_each_pair's_order": {"agree": 2, "disagree": 0, "too_close_to_tell": 1}, "mean_difference": 0.413, "mean_absolute_difference_as_percent_of_the_mean_size": 27.4, "mean_absolute_difference_in_changes_between_members_as_percent_of_their_mean_size": 41.9}, "rev-vdW-DF2 against r²SCAN+rVV10": {"on_each_member's_sign": {"agree": 3, "disagree": 0}, "on_each_pair's_order": {"agree": 2, "disagree": 0, "too_close_to_tell": 1}, "mean_difference": 0.0567, "mean_absolute_difference_as_percent_of_the_mean_size": 4.2, "mean_absolute_difference_in_changes_between_members_as_percent_of_their_mean_size": 34.9}, "CCSD(T) on a cluster against r²SCAN+rVV10": {"on_each_member's_sign": {"agree": 3, "disagree": 0}, "on_each_pair's_order": {"agree": 2, "disagree": 0, "too_close_to_tell": 1}, "mean_difference": 0.477, "mean_absolute_difference_as_percent_of_the_mean_size": 31.6, "mean_absolute_difference_in_changes_between_members_as_percent_of_their_mean_size": 44.2}, "RPBE against r²SCAN+rVV10": {"on_each_member's_sign": {"agree": 3, "disagree": 0}, "on_each_pair's_order": {"agree": 2, "disagree": 0, "too_close_to_tell": 1}, "mean_difference": 1.14, "mean_absolute_difference_as_percent_of_the_mean_size": 75.9, "mean_absolute_difference_in_changes_between_members_as_percent_of_their_mean_size": 125.6}, "ωB97M-V on a cluster against r²SCAN+rVV10": {"on_each_member's_sign": {"agree": 3, "disagree": 0}, "on_each_pair's_order": {"agree": 2, "disagree": 0, "too_close_to_tell": 1}, "mean_difference": 0.343, "mean_absolute_difference_as_percent_of_the_mean_size": 22.8, "mean_absolute_difference_in_changes_between_members_as_percent_of_their_mean_size": 41.9}}}, {"quantity": "the adsorption energy, in eV", "methods_and_checks": ["Plane-wave PAW DFT on slabs in VASP 6.6.1, with no zero-point terms. A learned potential proposed the structures, r²SCAN+rVV10 converged them, and any other method is a single point on those. Where 17 saddles from the same search were set against experiments, mostly for small molecules on silicon and metals, r²SCAN+rVV10's energy from the gas was off by 0.38 eV on average (70% of their mean size), and too low in 16. Against seven measured activation energies of eliminations from silanes, halodisilanes and germanes in the gas, r²SCAN+rVV10 with zero-point terms was off by 0.18 eV on average (8%), and missed our mark on the changes between like reactions (0.28 eV off, or about 100% of their mean size). On those molecules ωB97M-V (7%) and CCSD(T) (5%) met our marks. The highest step of one atom's removal didn't predict the measured activation energies of eight whole etches of Si and SiO₂, and missed our mark. Three of those, all by halogens or their atoms, had a stage for which no path to a stable product was found, and the other five were off by 0.8 eV on average (about 80%). These checks, and any counts of repeated searches, are from calculations in our DFT code, another code. The quickest 26 of 28 steps that were searched afresh in both codes had the same sort of outcome, though in one a search found only a part of the path. Their r²SCAN+rVV10 barriers and other energies differed by a mean 0.018 eV (under 2%), and by at most 0.05 eV but for two reaction energies (0.13 and 0.28 eV), whose searches probably found different products. The other 2 weren't compared. RPBE has no dispersion term, so can put a state that dispersion binds, as it does a large adsorbed molecule, far too high. The methods' agreement is therefore also counted without it. A value “on a cluster” is a hybrid's on the slab, corrected to the named method on a cluster that is cut from it, and so isn't independent of that hybrid's."], "members": [{"member": "0, (*O)₃SiF, bond to *O (a back bond)", "note": "Its own record lists a doubt.", "r²SCAN+rVV10": -0.41, "CCSD(T) on a cluster": -0.32, "HSE06-D3(BJ)": -0.29, "rev-vdW-DF2": -0.3, "RPBE": 0.42, "ωB97M-V on a cluster": -0.33}, {"member": "1, (*O)₂SiF₂, bond to *O (a back bond)", "note": "Its own record lists a doubt.", "r²SCAN+rVV10": -0.48, "CCSD(T) on a cluster": -0.36, "HSE06-D3(BJ)": -0.34, "rev-vdW-DF2": -0.36, "RPBE": 0.26, "ωB97M-V on a cluster": -0.36}, {"member": "2, (*O)SiF₃, bond to *O (a back bond)", "note": "Its own record lists a doubt.", "r²SCAN+rVV10": -0.36, "CCSD(T) on a cluster": -0.32, "HSE06-D3(BJ)": -0.31, "rev-vdW-DF2": -0.31, "RPBE": -0.06, "ωB97M-V on a cluster": -0.32}], "agreement": {"margin": 0.03, "all methods but CCSD(T) on a cluster and RPBE and ωB97M-V on a cluster": {"on_each_member's_sign": {"agree": 3, "disagree": 0}, "on_each_pair's_order": {"agree": 1, "disagree": 0, "too_close_to_tell": 2}}, "all methods": {"on_each_member's_sign": {"agree": 1, "disagree": 2}, "on_each_pair's_order": {"agree": 0, "disagree": 2, "too_close_to_tell": 1}}, "HSE06-D3(BJ) against r²SCAN+rVV10": {"on_each_member's_sign": {"agree": 3, "disagree": 0}, "on_each_pair's_order": {"agree": 1, "disagree": 0, "too_close_to_tell": 2}, "mean_difference": 0.103, "mean_absolute_difference_as_percent_of_the_mean_size": 24.8, "mean_absolute_difference_in_changes_between_members_as_percent_of_their_mean_size": 75.0}, "rev-vdW-DF2 against r²SCAN+rVV10": {"on_each_member's_sign": {"agree": 3, "disagree": 0}, "on_each_pair's_order": {"agree": 2, "disagree": 0, "too_close_to_tell": 1}, "mean_difference": 0.0933, "mean_absolute_difference_as_percent_of_the_mean_size": 22.4, "mean_absolute_difference_in_changes_between_members_as_percent_of_their_mean_size": 58.3}, "CCSD(T) on a cluster against r²SCAN+rVV10": {"on_each_member's_sign": {"agree": 3, "disagree": 0}, "on_each_pair's_order": {"agree": 2, "disagree": 0, "too_close_to_tell": 1}, "mean_difference": 0.0833, "mean_absolute_difference_as_percent_of_the_mean_size": 20.0, "mean_absolute_difference_in_changes_between_members_as_percent_of_their_mean_size": 66.7}, "RPBE against r²SCAN+rVV10": {"on_each_member's_sign": {"agree": 1, "disagree": 2}, "on_each_pair's_order": {"agree": 1, "disagree": 2}, "mean_difference": 0.623, "mean_absolute_difference_as_percent_of_the_mean_size": 149.6, "mean_absolute_difference_in_changes_between_members_as_percent_of_their_mean_size": 441.7}, "ωB97M-V on a cluster against r²SCAN+rVV10": {"on_each_member's_sign": {"agree": 3, "disagree": 0}, "on_each_pair's_order": {"agree": 1, "disagree": 0, "too_close_to_tell": 2}, "mean_difference": 0.08, "mean_absolute_difference_as_percent_of_the_mean_size": 19.2, "mean_absolute_difference_in_changes_between_members_as_percent_of_their_mean_size": 66.7}}}, {"quantity": "the reaction energy, in eV", "methods_and_checks": ["Plane-wave PAW DFT on slabs in VASP 6.6.1, with no zero-point terms. A learned potential proposed the structures, r²SCAN+rVV10 converged them, and any other method is a single point on those. Where 17 saddles from the same search were set against experiments, mostly for small molecules on silicon and metals, r²SCAN+rVV10's energy from the gas was off by 0.38 eV on average (70% of their mean size), and too low in 16. Against seven measured activation energies of eliminations from silanes, halodisilanes and germanes in the gas, r²SCAN+rVV10 with zero-point terms was off by 0.18 eV on average (8%), and missed our mark on the changes between like reactions (0.28 eV off, or about 100% of their mean size). On those molecules ωB97M-V (7%) and CCSD(T) (5%) met our marks. The highest step of one atom's removal didn't predict the measured activation energies of eight whole etches of Si and SiO₂, and missed our mark. Three of those, all by halogens or their atoms, had a stage for which no path to a stable product was found, and the other five were off by 0.8 eV on average (about 80%). These checks, and any counts of repeated searches, are from calculations in our DFT code, another code. The quickest 26 of 28 steps that were searched afresh in both codes had the same sort of outcome, though in one a search found only a part of the path. Their r²SCAN+rVV10 barriers and other energies differed by a mean 0.018 eV (under 2%), and by at most 0.05 eV but for two reaction energies (0.13 and 0.28 eV), whose searches probably found different products. The other 2 weren't compared. RPBE has no dispersion term, so can put a state that dispersion binds, as it does a large adsorbed molecule, far too high. The methods' agreement is therefore also counted without it. A value “on a cluster” is a hybrid's on the slab, corrected to the named method on a cluster that is cut from it, and so isn't independent of that hybrid's."], "members": [{"member": "0, (*O)₃SiF, bond to *O (a back bond)", "note": "Its own record lists a doubt.", "r²SCAN+rVV10": -1.67, "CCSD(T) on a cluster": -1.65, "HSE06-D3(BJ)": -1.62, "rev-vdW-DF2": -1.58, "RPBE": -1.19, "ωB97M-V on a cluster": -1.62}, {"member": "1, (*O)₂SiF₂, bond to *O (a back bond)", "note": "Its own record lists a doubt. It's to the lowest product found, which is at another bond or site than the path. The path's own is -0.69 eV in r²SCAN+rVV10.", "r²SCAN+rVV10": -0.79, "HSE06-D3(BJ)": -0.58, "rev-vdW-DF2": -0.65, "RPBE": -0.04}, {"member": "2, (*O)SiF₃, bond to *O (a back bond)", "note": "Its own record lists a doubt. It's to the lowest product found. The path's own is +0.11 eV in r²SCAN+rVV10.", "r²SCAN+rVV10": -0.4, "HSE06-D3(BJ)": -0.3, "rev-vdW-DF2": -0.41, "RPBE": -0.47}], "agreement": {"margin": 0.03, "all methods but CCSD(T) on a cluster and RPBE and ωB97M-V on a cluster": {"on_each_member's_sign": {"agree": 3, "disagree": 0}, "on_each_pair's_order": {"agree": 3, "disagree": 0}}, "all methods": {"on_each_member's_sign": {"agree": 3, "disagree": 0}, "on_each_pair's_order": {"agree": 2, "disagree": 1}}, "HSE06-D3(BJ) against r²SCAN+rVV10": {"on_each_member's_sign": {"agree": 3, "disagree": 0}, "on_each_pair's_order": {"agree": 3, "disagree": 0}, "mean_difference": 0.12, "mean_absolute_difference_as_percent_of_the_mean_size": 12.6, "mean_absolute_difference_in_changes_between_members_as_percent_of_their_mean_size": 12.6}, "rev-vdW-DF2 against r²SCAN+rVV10": {"on_each_member's_sign": {"agree": 3, "disagree": 0}, "on_each_pair's_order": {"agree": 3, "disagree": 0}, "mean_difference": 0.0733, "mean_absolute_difference_as_percent_of_the_mean_size": 8.4, "mean_absolute_difference_in_changes_between_members_as_percent_of_their_mean_size": 11.8}, "RPBE against r²SCAN+rVV10": {"on_each_member's_sign": {"agree": 3, "disagree": 0}, "on_each_pair's_order": {"agree": 2, "disagree": 1}, "mean_difference": 0.387, "mean_absolute_difference_as_percent_of_the_mean_size": 45.5, "mean_absolute_difference_in_changes_between_members_as_percent_of_their_mean_size": 64.6}}}]}